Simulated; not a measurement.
{"formula": "GdRhZn", "space_group": "Pnma", "property": "Mössbauer parameters", "of": {"nucleus": "155Gd"}, "method": {"name": "r²SCAN", "program": "dft", "known_error": "In our tests its isomer shifts missed 17 measured ones by 0.02 mm/s on average, of a range of 0.7."}, "notes": ["The parameters are for atoms at rest. Velocities are for the γ ray of 86.5 keV. The coupling is eQVzz, for the ground level's tabulated quadrupole moment Q of +1270 mb (Stone, IAEA, INDC(NDS)-0833, 2021).", "The isomer shift is against a source in SmPd₃, from the density at the nucleus by a straight line that is fitted to the measured shifts of 17 sites. Thirteen of those sites are in closely related silicides, and none is in an oxide. In our tests on three metals, Vzz was 0.4 to 1.6 times the measured one.", "Spin–orbit coupling is left out, which can move the gradients at and beside Gd. In our tests it moved some heavy elements' by next to nothing, and Bi's in Bi₂Se₃ by over half.", "The gradients are those of the magnetic state, whose order, uneven filling of the orbitals or slight distortion can give a site a gradient or an asymmetry that the structure's symmetry forbids.", "The remaining notes are on the crystal's structure and ground state.", "r²SCAN can choose the wrong magnetic order in a metal."], "caution": "The crystal's structure or ground state is in some doubt; see the notes after the results.", "structure": {"cell": {"a": 6.966, "b": 4.034, "c": 8.089}, "sites": [["Gd", "4c", 0.038, 0.25, 0.1853], ["Rh", "4c", 0.2577, 0.25, 0.8783], ["Zn", "4c", 0.136, 0.25, 0.5633]], "relaxed_in": "r²SCAN", "starting_structure": "a calculated one from the Materials Project"}, "values": {"sites": {"Gd": {"isomer_shift_mm_per_s": 0.16, "quadrupole_coupling_mm_per_s": 2.45, "Vzz_1e21_V_per_m2": 5.57, "asymmetry": 0.21, "Vzz_axis": "at 26° to its shortest bond (to Rh)"}}}, "ground_state": {"method": "r²SCAN", "program": "dft", "energy_above_hull_meV_per_atom": 0, "magnetic_order": "antiferromagnetic", "kind_of_order_is_decided_in_this_method": false}, "notes_on_the_results": {"notes": ["No hyperfine field is given, since in our tests at Eu and Gd its contact part was 3 to 8 times the whole measured field.", "The remaining notes are on the crystal's structure and ground state.", "The magnetic order is undecided, since the lowest states are too close to rank with confidence."]}, "run_times": {"this_property": ["r²SCAN single point with electric field gradients, 2 runs (24 atoms, spin-polarised): 2.0 min (200 k-points) and 4.6 min (400 k-points) on 16 vCPUs (AMD EPYC)."]}}